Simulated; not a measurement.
{"series": "Defects on C's site in diamond, at a charge of +2, as scatterers of heat", "what_changes": "the guest", "about": "These values are gathered from the members' own records, and the series may have further members that aren't given here. A pair of members is compared in the methods that have both. The methods disagree on it if two put it in opposite orders, each by more than any stated margin, and it's otherwise too close to tell if one is within that margin. Signs are counted likewise. A percentage is null where the mean size is within the margin. Agreement between methods doesn't show that they're right.", "quantities": [{"quantity": "the thermal resistivity that 1e20 defects per cm³ add at 300 K, in m K/kW", "methods_and_checks": ["Each value is from VASP's force constants in that method, our T-matrix for one defect, and phono3py's Boltzmann equation, with our own sum over the three lowest branches. HSE06 and PBEsol take part of their force constants from r²SCAN, so the three aren't independent. Scattering by free carriers is left out, and for dopants that give them the measured added resistivity is typically four times r²SCAN's. For other impurities r²SCAN's is typically off by a factor of 1.6, either way. Both missed our pass mark of 1.5. Defects nearly always lower the conductivity, so the tally of signs says little here."], "members": [{"member": "a vacancy", "r²SCAN": 1.25, "HSE06": 1.15, "PBEsol": 1.24}, {"member": "O", "r²SCAN": 1.04, "HSE06": 0.85, "PBEsol": 0.989}, {"member": "F", "note": "It's rough in PBEsol, for a reason that its own record gives.", "r²SCAN": 1.27, "HSE06": 1.29, "PBEsol": 1.24}, {"member": "S", "r²SCAN": 0.675, "HSE06": 0.6, "PBEsol": 0.672}, {"member": "Cl", "note": "It's rough in HSE06 and PBEsol, for a reason that its own record gives.", "r²SCAN": 1.59, "HSE06": 1.46, "PBEsol": 2.18}, {"member": "Ca", "note": "It's rough in r²SCAN and HSE06, for a reason that its own record gives.", "r²SCAN": 1.81, "HSE06": 1.69}, {"member": "Ni", "r²SCAN": 1.3, "HSE06": 1.21, "PBEsol": 1.31}, {"member": "Se", "r²SCAN": 1.39, "HSE06": 1.28, "PBEsol": 1.37}, {"member": "Mo", "note": "In r²SCAN the guest has moved 0.6 Å off the site of the C that it replaces, so it isn't a plain substitution.", "r²SCAN": 2.2, "HSE06": 1.96, "PBEsol": 2.18}, {"member": "Pd", "r²SCAN": 1.46, "HSE06": 1.35, "PBEsol": 1.45}, {"member": "Te", "r²SCAN": 1.81, "HSE06": 1.68, "PBEsol": 1.77}, {"member": "I", "note": "It's rough in HSE06 and PBEsol, for a reason that its own record gives.", "r²SCAN": 2.69, "HSE06": 2.51, "PBEsol": 2.6}, {"member": "Ba", "r²SCAN": 2.12, "HSE06": 2.03}, {"member": "Ce", "r²SCAN": 2.34, "HSE06": 2.17, "PBEsol": 2.31}, {"member": "W", "note": "In r²SCAN the guest has moved 0.5 Å off the site of the C that it replaces, so it isn't a plain substitution.", "r²SCAN": 2.75, "HSE06": 2.52, "PBEsol": 2.67}, {"member": "Pt", "r²SCAN": 1.66, "HSE06": 1.55, "PBEsol": 1.63}], "agreement": {"all methods": {"on_each_member's_sign": {"agree": 16, "disagree": 0}, "on_each_pair's_order": {"agree": 112, "disagree": 5, "too_close_to_tell": 3}}, "HSE06 against r²SCAN": {"on_each_member's_sign": {"agree": 16, "disagree": 0}, "on_each_pair's_order": {"agree": 116, "disagree": 3, "too_close_to_tell": 1}, "mean_difference": -0.128, "mean_absolute_difference_as_percent_of_the_mean_size": 7.7, "mean_absolute_difference_in_changes_between_members_as_percent_of_their_mean_size": 10.4}, "PBEsol against r²SCAN": {"on_each_member's_sign": {"agree": 14, "disagree": 0}, "on_each_pair's_order": {"agree": 87, "disagree": 2, "too_close_to_tell": 2}, "mean_difference": 0.0133, "mean_absolute_difference_as_percent_of_the_mean_size": 4.3, "mean_absolute_difference_in_changes_between_members_as_percent_of_their_mean_size": 16.3}}}, {"quantity": "the fall in the conductivity, as a mean over directions, at 300 K with 1e20 defects per cm³, in per cent", "methods_and_checks": ["Each value is from VASP's force constants in that method, our T-matrix for one defect, and phono3py's Boltzmann equation, with our own sum over the three lowest branches. HSE06 and PBEsol take part of their force constants from r²SCAN, so the three aren't independent. Scattering by free carriers is left out, and for dopants that give them the measured added resistivity is typically four times r²SCAN's. For other impurities r²SCAN's is typically off by a factor of 1.6, either way. Both missed our pass mark of 1.5. Defects nearly always lower the conductivity, so the tally of signs says little here."], "members": [{"member": "a vacancy", "r²SCAN": 73.8, "HSE06": 74.2, "PBEsol": 73.4}, {"member": "O", "r²SCAN": 70.1, "HSE06": 68.1, "PBEsol": 68.7}, {"member": "F", "note": "It's rough in PBEsol, for a reason that its own record gives.", "r²SCAN": 74.0, "HSE06": 76.4, "PBEsol": 73.3}, {"member": "S", "r²SCAN": 60.3, "HSE06": 60.1, "PBEsol": 59.9}, {"member": "Cl", "note": "It's rough in HSE06 and PBEsol, for a reason that its own record gives.", "r²SCAN": 78.2, "HSE06": 78.6, "PBEsol": 82.9}, {"member": "Ca", "note": "It's rough in r²SCAN and HSE06, for a reason that its own record gives.", "r²SCAN": 80.3, "HSE06": 81.0}, {"member": "Ni", "r²SCAN": 74.5, "HSE06": 75.2, "PBEsol": 74.4}, {"member": "Se", "r²SCAN": 75.8, "HSE06": 76.3, "PBEsol": 75.3}, {"member": "Mo", "note": "In r²SCAN the guest has moved 0.6 Å off the site of the C that it replaces, so it isn't a plain substitution.", "r²SCAN": 83.2, "HSE06": 83.2, "PBEsol": 82.9}, {"member": "Pd", "r²SCAN": 76.6, "HSE06": 77.3, "PBEsol": 76.3}, {"member": "Te", "r²SCAN": 80.3, "HSE06": 80.8, "PBEsol": 79.8}, {"member": "I", "note": "It's rough in HSE06 and PBEsol, for a reason that its own record gives.", "r²SCAN": 85.8, "HSE06": 86.3, "PBEsol": 85.2}, {"member": "Ba", "r²SCAN": 82.7, "HSE06": 83.6}, {"member": "Ce", "r²SCAN": 84.1, "HSE06": 84.5, "PBEsol": 83.7}, {"member": "W", "note": "In r²SCAN the guest has moved 0.5 Å off the site of the C that it replaces, so it isn't a plain substitution.", "r²SCAN": 86.1, "HSE06": 86.3, "PBEsol": 85.6}, {"member": "Pt", "r²SCAN": 78.9, "HSE06": 79.6, "PBEsol": 78.4}], "agreement": {"margin": 1.0, "all methods": {"on_each_member's_sign": {"agree": 16, "disagree": 0}, "on_each_pair's_order": {"agree": 104, "disagree": 2, "too_close_to_tell": 14}}, "HSE06 against r²SCAN": {"on_each_member's_sign": {"agree": 16, "disagree": 0}, "on_each_pair's_order": {"agree": 108, "disagree": 0, "too_close_to_tell": 12}, "mean_difference": 0.425, "mean_absolute_difference_as_percent_of_the_mean_size": 0.9, "mean_absolute_difference_in_changes_between_members_as_percent_of_their_mean_size": 11.0}, "PBEsol against r²SCAN": {"on_each_member's_sign": {"agree": 14, "disagree": 0}, "on_each_pair's_order": {"agree": 80, "disagree": 1, "too_close_to_tell": 10}, "mean_difference": -0.136, "mean_absolute_difference_as_percent_of_the_mean_size": 1.0, "mean_absolute_difference_in_changes_between_members_as_percent_of_their_mean_size": 12.9}}}, {"quantity": "the guest's mean stiffness against being moved alone, as a change in per cent from that of the atom that it replaces", "methods_and_checks": ["Each value is from VASP's force constants in that method, our T-matrix for one defect, and phono3py's Boltzmann equation, with our own sum over the three lowest branches. HSE06 and PBEsol take part of their force constants from r²SCAN, so the three aren't independent. Scattering by free carriers is left out, and for dopants that give them the measured added resistivity is typically four times r²SCAN's. For other impurities r²SCAN's is typically off by a factor of 1.6, either way. Both missed our pass mark of 1.5."], "members": [{"member": "O", "r²SCAN": -64.0, "HSE06": -61.0, "PBEsol": -64.0}, {"member": "F", "note": "It's rough in PBEsol, for a reason that its own record gives.", "r²SCAN": -79.0, "HSE06": -78.0, "PBEsol": -83.0}, {"member": "S", "r²SCAN": 6.0, "HSE06": 5.0, "PBEsol": 4.0}, {"member": "Cl", "note": "It's rough in HSE06 and PBEsol, for a reason that its own record gives.", "r²SCAN": -36.0, "HSE06": -35.0, "PBEsol": -32.0}, {"member": "Ca", "note": "It's rough in r²SCAN and HSE06, for a reason that its own record gives.", "r²SCAN": -54.0, "HSE06": -56.0}, {"member": "Ni", "r²SCAN": -28.0, "HSE06": -34.0, "PBEsol": -29.0}, {"member": "Se", "r²SCAN": 15.0, "HSE06": 12.0, "PBEsol": 12.0}, {"member": "Mo", "note": "In r²SCAN the guest has moved 0.6 Å off the site of the C that it replaces, so it isn't a plain substitution.", "r²SCAN": 23.0, "HSE06": 20.0, "PBEsol": 22.0}, {"member": "Pd", "r²SCAN": -14.0, "HSE06": -20.0, "PBEsol": -15.0}, {"member": "Te", "r²SCAN": 30.0, "HSE06": 25.0, "PBEsol": 26.0}, {"member": "I", "note": "It's rough in HSE06 and PBEsol, for a reason that its own record gives.", "r²SCAN": 5.0, "HSE06": 4.0, "PBEsol": -1.0}, {"member": "Ba", "r²SCAN": -33.0, "HSE06": -37.0}, {"member": "Ce", "r²SCAN": 3.0, "HSE06": 3.0, "PBEsol": -2.0}, {"member": "W", "note": "In r²SCAN the guest has moved 0.5 Å off the site of the C that it replaces, so it isn't a plain substitution.", "r²SCAN": 40.0, "HSE06": 38.0, "PBEsol": 40.0}, {"member": "Pt", "r²SCAN": 5.0, "HSE06": -1.0, "PBEsol": 3.0}], "agreement": {"margin": 2.0, "all methods": {"on_each_member's_sign": {"agree": 12, "disagree": 0, "too_close_to_tell": 3}, "on_each_pair's_order": {"agree": 97, "disagree": 2, "too_close_to_tell": 6}}, "HSE06 against r²SCAN": {"on_each_member's_sign": {"agree": 14, "disagree": 0, "too_close_to_tell": 1}, "on_each_pair's_order": {"agree": 97, "disagree": 0, "too_close_to_tell": 8}, "mean_difference": -2.27, "mean_absolute_difference_as_percent_of_the_mean_size": 10.1, "mean_absolute_difference_in_changes_between_members_as_percent_of_their_mean_size": 8.0}, "PBEsol against r²SCAN": {"on_each_member's_sign": {"agree": 11, "disagree": 0, "too_close_to_tell": 2}, "on_each_pair's_order": {"agree": 73, "disagree": 0, "too_close_to_tell": 5}, "mean_difference": -1.92, "mean_absolute_difference_as_percent_of_the_mean_size": 9.5, "mean_absolute_difference_in_changes_between_members_as_percent_of_their_mean_size": 7.2}}}]}